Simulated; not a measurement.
{"formula": "ZrMo3Fe8", "space_group": "P3m1", "property": "Bader charges", "method": {"name": "r²SCAN, with Bader's analysis of the density", "program": "our DFT code", "known_error": "In our tests on over 100 crystals, our DFT code's and VASP's mean charges of an element differed by 0.01 e in the median, and by about 0.3 e at most, in perchlorates, where our DFT code's match a calculation with all the electrons."}, "notes": ["Sites are numbered by element in the order of the structure's list, and are given only where an element's atoms differ by 0.05 e or more.", "A Bader charge is not an oxidation state: in a salt it's usually smaller, and in an alloy it also counts how the atoms share the space.", "Our own script averages the atoms' charges, and gives any maximum of the density on a bond between two like atoms of a non-metal or metalloid to those atoms.", "Electrons between the atoms, as in an electride, count as an atom's unless the density has a maximum there.", "The remaining notes are on the crystal's structure and ground state.", "r²SCAN puts the magnetic metals Cr, Fe and Co too low in energy beside many of their compounds, so one that has been made can seem unstable, most of all where that element is among its competing phases.", "r²SCAN can give a metal moments that are too large, or that the real one lacks, and can choose the wrong order."], "structure": {"cell": {"a": 4.863, "c": 7.936}, "sites": [["Zr", "1a", 0, 0, 0], ["Mo", "1a", 0, 0, 0.3901], ["Mo", "1b", "1/3", "2/3", 0.4982], ["Mo", "1b", "1/3", "2/3", 0.8667], ["Fe", "1c", "2/3", "1/3", 0.4378], ["Fe", "1c", "2/3", "1/3", 0.9363], ["Fe", "3d", 0.4976, 0.5024, 0.1924], ["Fe", "3d", 0.8351, 0.1649, 0.6848]], "relaxed_in": "r²SCAN", "starting_structure": "a calculated one from the Alexandria database"}, "values": {"mean_charges_e": {"Zr": 1.5, "Mo": 0.19, "Fe": -0.26}, "charges_of_unlike_sites_e": {"Mo1": 0.22, "Mo2": 0.3, "Mo3": 0.04, "Fe1": -0.16, "Fe2": -0.38, "Fe3": -0.3, "Fe4": -0.21}, "mean_basin_volumes_Å3": {"Zr": 13.1, "Mo": 16.5, "Fe": 12.5}}, "ground_state": {"method": "r²SCAN", "program": "our DFT code", "energy_above_hull_meV_per_atom": 136, "magnetic_order": "ferromagnetic"}, "run_times": {"this_property": ["Our DFT code, r²SCAN single point with Bader charges (12 atoms, 800 k-points, spin-polarised): 44 s on 16 vCPUs (AMD EPYC)."]}}